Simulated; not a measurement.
{"formula": "ZrMn2P2", "space_group": "I4/mmm", "property": "relaxed structure and formation energy", "method": {"name": "r²SCAN", "program": "dft", "known_error": "On magnetic metals in our tests, it missed measured formation enthalpies by 0.08 eV per atom and volumes by 2% on average. Its competing phases and elements may have used any of our builds. Put on one zero, their energies agreed within 0.13 meV per atom in nine of ten, but about one magnetic run in fifty ended in another state."}, "notes": ["A learned potential took the relaxation's first steps, and DFT finished it. No distortion of lower symmetry was looked for, except any that an order of spins or orbitals brings, so the crystal may be unstable against one.", "The hull is built from a list of measured and predicted phases of these elements, in the same method. Most of those were relaxed by a learned potential and then loosely by DFT, which in a few left the potential's cell as it was.", "In our tests the cohesive energies of 22 transition metals missed by 0.4 eV per atom on average, and a compound carries its elements' errors in proportion.", "The states at the Fermi level are averaged over about 0.1 eV.", "Our list of phases has no other structure of this formula, so none was compared.", "r²SCAN can give a metal moments that are too large, or that the real one lacks, and can choose the wrong order."], "caution": "Some of these results are doubtful; see the notes after them.", "values": {"formation_energy_eV_per_atom": -0.784, "energy_above_hull_meV_per_atom": 171, "cohesive_energy_eV_per_atom": 4.57, "band_gap_eV": 0.0, "states_at_fermi_level_per_eV_per_atom": 0.42, "unenhanced_sommerfeld_coefficient_mJ_per_K2_per_mol_of_atoms": 1.0, "density_g_per_cm3": 6.41, "volume_Å3_per_atom": 13.63, "magnetic_order": "antiferromagnetic", "kind_of_order_is_decided_in_this_method": true, "net_moment_μB_per_formula_unit": 0.0, "dimensions_of_bonding": 3, "is_polar": false, "nearest_neighbours_Å": {"Mn–P": 2.27, "Zr–P": 2.88}, "neighbours": {"Zr": "8 P at 2.88 Å, 8 Mn at 3.07 Å and 4 Zr at 3.74 Å", "Mn": "4 P at 2.27 Å, 4 Mn at 2.64 Å and 4 Zr at 3.07 Å [MnP₄ tetrahedron]", "P": "4 Mn at 2.27 Å, 1 P at 2.31 Å and 4 Zr at 2.88 Å"}, "lowest_mixture_of_other_formulas": [{"formula": "Mn2P", "space_group": "Pnma", "share_of_atoms": 0.6, "formation_energy_eV_per_atom": -0.553, "structure_is_by_analogy": true}, {"formula": "ZrP", "space_group": "P6_3/mmc", "share_of_atoms": 0.4, "formation_energy_eV_per_atom": -1.557, "structure_is_from": "the Materials Project"}], "energy_above_that_mixture_meV_per_atom": 171}, "structure": {"cell": {"a": 3.736, "c": 9.761}, "sites": [["Zr", "2a", 0, 0, 0], ["Mn", "4d", 0, 0.5, 0.25], ["P", "4e", 0, 0, 0.3818]], "relaxed_in": "r²SCAN", "before_relaxation": {"source": "a calculated one from the Alexandria database", "space_group": "I4/mmm", "cell": {"a": 3.839, "c": 9.058}, "sites": [["Zr", "2a", 0, 0, 0], ["Mn", "4d", 0, 0.5, 0.25], ["P", "4e", 0, 0, 0.3703]]}}, "notes_on_the_results": {"notes": ["Through its 8 P, Zr shares faces with 4 Zr, edges with 4 Zr and 8 Mn, and corners with 16 Mn. Through its 4 P, Mn shares edges with 4 Zr and 4 Mn, and corners with 8 Zr and 4 Mn (Mn–P–Mn 111°).", "The formation energy is relative to ω-Zr (lower in r²SCAN than its usual form), antiferromagnetic δ-Mn (lower in r²SCAN than its usual form) and black P (measured enthalpies usually start from red P or else from white P, which lies higher).", "The Mn₂P in the mixture lies 18 meV per atom below a measured form, which is in space group P-62m (COD 1539073).", "In its magnetic order, a distortion strains the crystal by up to 2.6%, which is averaged out in the structure that is given."]}, "run_times": {"relaxation_and_ground_state": ["The learned potential PET-OMat, first guess at the structure, which DFT may not use (5 atoms): 8 s on 4 vCPUs (AMD EPYC).", "r²SCAN single point, 27 runs: from 4 s (5 atoms, 512 k-points, light settings) to 15 s (10 atoms, 256 k-points, spin-polarised, light settings) on 4 vCPUs (AMD EPYC), summing to 4.3 min.", "r²SCAN single point, 5 runs (spin-polarised): from 9 s (10 atoms, 288 k-points, light settings) to 17 s (20 atoms, 144 k-points, light settings) on 16 vCPUs (AMD EPYC), summing to 61 s.", "r²SCAN relaxation, 4 runs (5 atoms): from 8 s (600 k-points, 3 steps) to 28 s (600 k-points, spin-polarised, 14 steps) on 4 vCPUs (AMD EPYC), summing to 59 s.", "r²SCAN relaxation, 6 runs (10 atoms, spin-polarised): from 10 s (300 k-points, 2 steps) to 21 s (800 k-points, 5 steps) on 16 vCPUs, summing to 93 s.", "r²SCAN single point (5 atoms, 512 k-points, spin-polarised, light settings): 18 s on 4 vCPUs (AMD EPYC).", "r²SCAN single point with band energies (10 atoms, 800 k-points, bands at 274 k-points, spin-polarised): 20 s on 16 vCPUs (AMD EPYC).", "Together these used 69 vCPU-minutes."]}}